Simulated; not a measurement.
{"series": "SiBrCH3*, on the clean faces of conductors", "what_changes": "the face", "about": "These values are gathered from the members' own records, and the series may have further members that aren't given here. A pair of members is compared in the methods that have both. The methods disagree on it if two put it in opposite orders, each by more than any stated margin, and it's otherwise too close to tell if one is within that margin. Signs are counted likewise. A percentage is null where the mean size is within the margin. Agreement between methods doesn't show that they're right.", "quantities": [{"quantity": "the energy of CH4(g) + SiH4(g) + HBr(g) → SiBrCH3* + 3 H2(g), in eV", "methods_and_checks": ["Plane-wave PAW DFT. rev-vdW-DF2 made the structures and vibrations, from starts that learned potentials proposed, and r²SCAN+rVV10, optB88-vdW and RPBE are single points on those structures. optB88-vdW is close kin to rev-vdW-DF2, so their agreement shows little, and RPBE has no dispersion, so it binds large fragments too weakly. A star marks what is adsorbed. Each fragment is alone in its cell on a clean face, where a film that grows is crowded and rough. Energies are electronic, with no zero-point energy unless they say so. Against 9 binding energies of H, O and small molecules on Ru, Rh and Ir, derived from measurements, the mean absolute error was 0.33 eV (29% of the mean size) in rev-vdW-DF2, 0.49 (43%) in r²SCAN+rVV10, 0.33 (29%) in optB88-vdW and 0.29 (25%) in RPBE. In rev-vdW-DF2, all of them were too strong. RPBE's error is mostly that of NH₃ and two alkanes, which it binds too weakly or not at all. In rev-vdW-DF2, 7 differences between them of over 0.2 eV (0.61 on average) were 25% off, and 100% had the right sign. So rev-vdW-DF2 missed our pass mark (0.2 eV and 25%, with differences under 50% off and 85% right in sign). Trends between faces are barely tested. No measured case had a halogen, a precursor or a large ligand, or was on Mo or a compound."], "members": [{"member": "C49-TiSi₂(021)", "note": "In DFT 1 of its 5 starts didn't stay whole, and the lowest of those became SiCH3* + Br*, so this minimum may be a high and short-lived one, whose energy is no guide to how strongly the face binds it.", "rev-vdW-DF2": -1.39, "r²SCAN+rVV10": -1.48, "optB88-vdW": -1.37, "RPBE": -0.59}, {"member": "C54-TiSi₂(111)", "rev-vdW-DF2": -1.19, "r²SCAN+rVV10": -1.17, "optB88-vdW": -1.16, "RPBE": -0.37}, {"member": "C54-TiSi₂(131)", "note": "In DFT 1 of its 5 starts didn't stay whole, and the lowest of those became SiCH3* + Br*, so this minimum may be a high and short-lived one, whose energy is no guide to how strongly the face binds it.", "rev-vdW-DF2": -1.92, "r²SCAN+rVV10": -1.89, "optB88-vdW": -1.9, "RPBE": -0.96}, {"member": "HfSi(210)", "note": "In DFT 1 of its 3 starts didn't stay whole, and the lowest of those became SiCH3* + Br*, so this minimum may be a high and short-lived one, whose energy is no guide to how strongly the face binds it.", "rev-vdW-DF2": -1.75, "r²SCAN+rVV10": -1.72, "optB88-vdW": -1.73, "RPBE": -0.82}, {"member": "Mo(110)", "note": "In DFT 4 of its 5 starts didn't stay whole, and the lowest of those became SiCH3* + Br*, so this minimum may be a high and short-lived one, whose energy is no guide to how strongly the face binds it.", "rev-vdW-DF2": -1.9, "r²SCAN+rVV10": -2.05, "optB88-vdW": -1.85, "RPBE": -1.01}, {"member": "Mo₃Si(110)", "note": "In DFT 1 of its 5 starts didn't stay whole, and the lowest of those became SiCH3* + Br*, so this minimum may be a high and short-lived one, whose energy is no guide to how strongly the face binds it.", "rev-vdW-DF2": -1.71, "r²SCAN+rVV10": -1.69, "optB88-vdW": -1.68, "RPBE": -0.82}, {"member": "Mo₅Si₃(110)", "rev-vdW-DF2": -1.74, "r²SCAN+rVV10": -1.74, "optB88-vdW": -1.75, "RPBE": -0.83}, {"member": "NbSi₂(10-12)", "rev-vdW-DF2": -1.27, "r²SCAN+rVV10": -1.33, "optB88-vdW": -1.24, "RPBE": -0.44}, {"member": "ScSi(010)", "note": "In DFT 3 of its 5 starts didn't stay whole, and the lowest of those became SiCH3* + Br*, so this minimum may be a high and short-lived one, whose energy is no guide to how strongly the face binds it.", "rev-vdW-DF2": -0.11, "r²SCAN+rVV10": -0.06, "optB88-vdW": -0.26, "RPBE": 0.64}, {"member": "TaSi₂(10-12)", "rev-vdW-DF2": -1.27, "r²SCAN+rVV10": -1.3, "optB88-vdW": -1.26, "RPBE": -0.48}, {"member": "TiSi(210)", "rev-vdW-DF2": -1.56, "r²SCAN+rVV10": -1.5, "optB88-vdW": -1.54, "RPBE": -0.61}, {"member": "W(110)", "note": "In DFT 3 of its 4 starts didn't stay whole, and the lowest of those became SiCH3* + Br*, so this minimum may be a high and short-lived one, whose energy is no guide to how strongly the face binds it.", "rev-vdW-DF2": 0.41, "r²SCAN+rVV10": 0.57, "optB88-vdW": 0.39, "RPBE": 1.44}, {"member": "ZrSi₂(021)", "rev-vdW-DF2": -1.57, "r²SCAN+rVV10": -1.66, "optB88-vdW": -1.54, "RPBE": -0.76}, {"member": "hexagonal MoSi₂(10-11)", "note": "In DFT 1 of its 5 starts didn't stay whole, and the lowest of those became SiCH3* + Br*, so this minimum may be a high and short-lived one, whose energy is no guide to how strongly the face binds it.", "rev-vdW-DF2": -1.65, "r²SCAN+rVV10": -1.69, "optB88-vdW": -1.63, "RPBE": -0.7}, {"member": "tetragonal MoSi₂(110)", "note": "In DFT 3 of its 5 starts didn't stay whole, and the lowest of those became SiCH3* + Br*, so this minimum may be a high and short-lived one, whose energy is no guide to how strongly the face binds it.", "rev-vdW-DF2": -1.63, "r²SCAN+rVV10": -1.56, "optB88-vdW": -1.59, "RPBE": -0.62}, {"member": "tetragonal MoSi₂(112)", "rev-vdW-DF2": -1.42, "r²SCAN+rVV10": -1.48, "optB88-vdW": -1.42, "RPBE": -0.55}, {"member": "tetragonal WSi₂(112)", "rev-vdW-DF2": -1.5, "r²SCAN+rVV10": -1.58, "optB88-vdW": -1.48, "RPBE": -0.61}], "agreement": {"margin": 0.05, "all methods but RPBE": {"on_each_member's_sign": {"agree": 17, "disagree": 0}, "on_each_pair's_order": {"agree": 117, "disagree": 2, "too_close_to_tell": 17}}, "all methods": {"on_each_member's_sign": {"agree": 16, "disagree": 1}, "on_each_pair's_order": {"agree": 115, "disagree": 3, "too_close_to_tell": 18}}, "r²SCAN+rVV10 against rev-vdW-DF2": {"on_each_member's_sign": {"agree": 17, "disagree": 0}, "on_each_pair's_order": {"agree": 118, "disagree": 2, "too_close_to_tell": 16}, "mean_difference": -0.00941, "mean_absolute_difference_as_percent_of_the_mean_size": 4.3, "mean_absolute_difference_in_changes_between_members_as_percent_of_their_mean_size": 14.9}, "optB88-vdW against rev-vdW-DF2": {"on_each_member's_sign": {"agree": 17, "disagree": 0}, "on_each_pair's_order": {"agree": 125, "disagree": 0, "too_close_to_tell": 11}, "mean_difference": 0.00941, "mean_absolute_difference_as_percent_of_the_mean_size": 2.2, "mean_absolute_difference_in_changes_between_members_as_percent_of_their_mean_size": 6.3}, "RPBE against rev-vdW-DF2": {"on_each_member's_sign": {"agree": 16, "disagree": 1}, "on_each_pair's_order": {"agree": 120, "disagree": 2, "too_close_to_tell": 14}, "mean_difference": 0.887, "mean_absolute_difference_as_percent_of_the_mean_size": 62.9, "mean_absolute_difference_in_changes_between_members_as_percent_of_their_mean_size": 15.9}}}]}